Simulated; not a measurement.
{"formula": "Ba6H8S", "space_group": "R-3", "property": "relaxed structure and formation energy", "method": {"name": "r²SCAN", "program": "dft", "known_error": "On compounds other than oxides and halides in our tests, it missed measured formation enthalpies by 0.06 eV per atom and volumes by 1.6% on average. Its competing phases and elements may have used any of our builds. Put on one zero, their energies agreed within 0.13 meV per atom in nine of ten, but about one magnetic run in fifty ended in another state."}, "notes": ["A learned potential took the relaxation's first steps, and DFT finished it. No distortion of lower symmetry was looked for, except any that an order of spins or orbitals brings, so the crystal may be unstable against one.", "The hull is built from a list of measured and predicted phases of these elements, in the same method. Most of those were relaxed by a learned potential and then loosely by DFT, which in a few left the potential's cell as it was.", "The states at the Fermi level are averaged over about 0.1 eV.", "The formation energy leaves out zero-point energy, which matters with so much hydrogen.", "A label such as H1 counts that element's sites, in the structure's order.", "The formation energy is relative to bcc Ba, H₂ molecules and orthorhombic S₈.", "Our list of phases has no other structure of this formula, so none was compared.", "r²SCAN can give a metal moments that are too large, or that the real one lacks, and can choose the wrong order."], "caution": "Some of these results are doubtful; see the notes after them.", "values": {"formation_energy_eV_per_atom": -0.795, "energy_above_hull_meV_per_atom": 38, "cohesive_energy_eV_per_atom": 3.05, "band_gap_eV": 0.0, "states_at_fermi_level_per_eV_per_atom": 0.11, "unenhanced_sommerfeld_coefficient_mJ_per_K2_per_mol_of_atoms": 0.26, "density_g_per_cm3": 3.98, "volume_Å3_per_atom": 24.01, "magnetic_order": "ferromagnetic", "kind_of_order_is_decided_in_this_method": false, "net_moment_μB_per_formula_unit": 2.0, "dimensions_of_bonding": 3, "is_polar": false, "nearest_neighbours_Å": {"Ba–H": 2.63, "Ba–S": 3.15}, "neighbours": {"Ba": "6 H (4 at 2.63 to 2.67 and 2 at 3.13 to 3.20 Å) and 1 S at 3.15 Å", "H1": "6 Ba (3 at 3.13 and 3 at 3.20 Å)", "H2": "4 Ba at 2.63 to 2.67 Å", "S": "6 Ba at 3.15 Å"}, "lowest_mixture_of_other_formulas": [{"formula": "BaH2", "space_group": "Pnma", "share_of_atoms": 0.8, "formation_energy_eV_per_atom": -0.637, "structure_is_from": "the Materials Project"}, {"formula": "BaS", "space_group": "Fm-3m", "share_of_atoms": 0.133, "formation_energy_eV_per_atom": -2.428, "structure_is_from": "the Materials Project"}, {"formula": "Ba", "share_of_atoms": 0.067}], "energy_above_that_mixture_meV_per_atom": 38}, "structure": {"cell": {"a": 7.659, "c": 21.264}, "sites": [["Ba", "18f", 0.0018, 0.3385, 0.2458], ["H", "6c", 0, 0, 0.3341], ["H", "18f", 0.0029, 0.3404, 0.4538], ["S", "3a", 0, 0, 0]], "relaxed_in": "r²SCAN", "before_relaxation": {"source": "a calculated one from the Alexandria database", "space_group": "R-3", "cell": {"a": 7.662, "c": 21.327}, "sites": [["Ba", "18f", 0.0014, 0.3371, 0.2461], ["H", "6c", 0, 0, 0.334], ["H", "18f", 0.0014, 0.338, 0.4543], ["S", "3a", 0, 0, 0]]}}, "notes_on_the_results": {"notes": ["Through its 6 H and 1 S, Ba shares edges with 12 Ba, and corners with 3 Ba.", "The relaxed crystal is itself among the listed phases, one from Alexandria.", "The magnetic order is undecided, since a rougher run with opposed spins, which are slight within the atomic spheres, ended near or below parallel spins and wasn't followed up.", "It has no gap, as the valence and conduction bands overlap, by at least 0.21 eV."]}, "run_times": {"relaxation_and_ground_state": ["The learned potential PET-MAD, first guess at the structure, which DFT may not use (15 atoms): 11 s on 4 vCPUs (Intel Xeon).", "r²SCAN single point, 2 runs (15 atoms): 7 s (98 k-points, light settings) and 15 s (3×3×3 k-mesh, spin-polarised) on 4 vCPUs (Intel Xeon).", "r²SCAN single point, 7 runs (spin-polarised, light settings): from 7 s to 64 s (both of those: 15 atoms, 98 k-points) on 16 vCPUs (Intel Xeon), summing to 2.5 min.", "r²SCAN relaxation, 4 runs (15 atoms): from 12 s (5×5×5 k-mesh, 7 steps) to 26 s (320 k-points, spin-polarised, 3 steps) on 16 vCPUs (Intel Xeon), summing to 65 s.", "r²SCAN single point with band energies, 5 runs (15 atoms, 320 k-points, spin-polarised): from 11 s (bands at 30 k-points) to 24 s (bands at 145 k-points) on 16 vCPUs, summing to 83 s.", "Together these used 81 vCPU-minutes."]}}